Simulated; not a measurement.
{"formula": "Sr2NiAuP2", "space_group": "P-6m2", "property": "Mössbauer parameters", "of": {"nucleus": "197Au"}, "method": {"name": "r²SCAN", "program": "dft", "known_error": "Those of linear gold(I) were 11 to 38% too small, and those of square-planar gold(III) up to 1.9 mm/s off, most of all where the measured one is near zero."}, "notes": ["Spin–orbit coupling is left out, which can move the gradients at and beside Au. In our tests it moved some heavy elements' by next to nothing, and Bi's in Bi₂Se₃ by over half.", "The line was fitted to shifts from −1.47 to +2.45 mm/s, so one outside that range may be further off."], "values": {"sites": {"Au": {"isomer_shift_mm_per_s": null, "quadrupole_splitting_mm_per_s": 5.53, "Vzz_1e21_V_per_m2": 52.1, "asymmetry": 0, "Vzz_axis": "along c"}}}, "structure": {"cell": {"a": 4.126, "c": 8.814}, "sites": [["Sr", "2g", 0, 0, 0.2359], ["Ni", "1c", "1/3", "2/3", 0], ["Au", "1f", "2/3", "1/3", 0.5], ["P", "1d", "1/3", "2/3", 0.5], ["P", "1e", "2/3", "1/3", 0]], "relaxed_in": "r²SCAN", "starting_structure": "a calculated one from the Open Quantum Materials Database"}, "ground_state": {"method": "r²SCAN", "program": "dft", "energy_above_hull_meV_per_atom": 68, "magnetic_order": "none"}, "notes_on_the_results": {"notes": ["The parameters are for atoms at rest. Velocities are for the γ ray of 77.3 keV. The splitting has the sign of eQVzz, for the ground level's tabulated quadrupole moment Q of +547 mb (Stone, IAEA, INDC(NDS)-0833, 2021).", "At Au the isomer shift comes out as +4.15 mm/s.", "By Löwdin's projections in the DFT code, Au's d orbitals hold 9.56 electrons, and dxy + dx²−y² − (dxz + dyz)/2 − dz² is −0.08, with z along the axis of Vzz. These counts move charge from anions to cations, so they compare only between sites with like neighbours, and to about 0.03 electron. A positive imbalance makes Vzz more positive, but uneven p orbitals, which aren't counted, often outweigh it.", "The isomer shift is against a source in Pt, from the density at the nucleus by a straight line that is fitted to the measured shifts of 12 sites. It misses those by nearly a fifth of their range, so the shift isn't given as a value."]}, "run_times": {"this_property": ["r²SCAN single point with electric field gradients (6 atoms, 4,000 k-points): 74 s on 4 vCPUs (Intel Xeon).", "r²SCAN single point with electric field gradients on a coarser k-mesh as a check (6 atoms, 2,048 k-points): 36 s on 4 vCPUs (Intel Xeon).", "r²SCAN single point (6 atoms, 864 k-points): 21 s on 4 vCPUs (AMD EPYC).", "Together these used 8.7 vCPU-minutes."]}}